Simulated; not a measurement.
{"formula": "AlP", "crystal": "AlP", "space_group": "F-43m", "property": "how much a point defect lowers the lattice thermal conductivity", "of": {"defect": "B on P's site", "site": "4c (0.25, 0.25, 0.25)", "charge": -2, "unpaired_electrons": 0, "guest's_distance_from_that_site_in_r²SCAN_Å": 0.0, "masses_amu": {"B": 10.8, "P": 31.0}, "1e20_per_cm3_as_percent_of_the_atoms": 0.2}, "series": ["Defects on P's site in AlP, at a charge of −2, as scatterers of heat", "B on P's site in AlP, at each charge, as a scatterer of heat", "B on P's site in different crystals, at a charge of −2, as a scatterer of heat"], "method": {"programs": "VASP 6.6.1 for the forces, phono3py 4.13 for three-phonon scattering and the Boltzmann equation, FourPhonon 1.3 for four-phonon scattering, and our own scripts for the sum over the three lowest branches, isotope scattering (by Tamura's formula), relaxations, force constants and T-matrix", "steps": ["The defect's spin and starting structure were taken from a separate search of ours in VASP, among several structures. By that search's energies in r²SCAN, set against HSE06's band edges, this is its stable charge for Fermi levels from 1.46 to 2.28 eV above the valence-band top, in a gap of 2.28 eV.", "It was relaxed in r²SCAN in supercells of 64 and 216 sites, and from r²SCAN's structure in HSE06 and in PBEsol in 64, each at that method's own lattice constants, in a uniform background charge. Since one k-point can distort a defect in the small supercell, r²SCAN relaxed it there with 4 symmetric ones, and the force that one alone then leaves was taken out of the other two methods' relaxations. Its distances and stretching constants are given for the large supercell in r²SCAN, and for the small one in the other two.", "In each of those, force constants were calculated for the guest and its first neighbours, and for any far-moved or spin-bearing atoms and their neighbours, by moves of ±0.02 Å, with symmetry used for equivalent atoms. In r²SCAN's small supercell that was done for the nearest 17 atoms, out to about the second neighbours, and every method takes the outer ones' part from there. HSE06 and PBEsol take the change from the small supercell to the large one from r²SCAN. Further out, to about 11 Å, the change in the force constants comes from the defect's strain and the pure crystal's third-order constants.", "Each phonon's rate of scattering is the T-matrix's, which holds to all orders for one defect in an endless crystal (after Mingo and others, 2010). It's averaged over the defect's orientations, multiplied by the concentration, and added to the phonon's other rates. A rate that is given for a frequency is a weighted mean over the phonons within about 12% of it, each scaled to it as the fourth power (or within about 20% and as the square, for the pure crystal's). So near a sharp resonance it can be far from the rate at that very frequency. Mass and bonds interfere, so their separate parts don't add up to the whole. A resonance here is a frequency at which one scattering channel's phase shift rises through an odd multiple of π/2, where that channel scatters as strongly as it can. It may be sharp or very broad, and is counted only if the shift goes on by at least 0.1π before it falls back. The shifts are found with the crystal's spectrum smoothed over about 0.2% of its highest frequency, so a resonance that needs a sharper feature of that spectrum, such as a flat band's edge, isn't counted. In 200 tests on coarser grids of frequencies and wavevectors, 96% gave the same result within 3%. In the others the lowest resonance moved by up to 60%, or was found on only one grid.", "The pure crystal was relaxed in each method, at 0 K and with no thermal expansion. HSE06's was relaxed in r²SCAN with the hybrid's change in the forces and stress added, as found in a supercell of 64 atoms.", "Its harmonic force constants come from moving each atom by ±0.02 Å, in r²SCAN in a supercell of 216 atoms. HSE06's and PBEsol's are those, plus the method's own difference from r²SCAN in 64 atoms. Each supercell has one k-point, away from Γ, and a cutoff of 420 eV. The dipoles' long-range part has VASP's Born charges in PBEsol, and the electronic permittivity in r²SCAN from our DFT code. It's multiplied by 1.00 in HSE06 and 0.90 in PBEsol, as fitted to their distant force constants.", "Its third- and fourth-order constants were fitted to the forces in small, randomly shaken supercells, in r²SCAN and in PBEsol. HSE06 has no fit of its own. It takes r²SCAN's, with the third order multiplied by 1.00, the ratio of the two methods' cubic forces in one shaken supercell.", "The conductivity is the lattice's alone, with three-phonon, four-phonon and natural isotope scattering, and is a mean over directions unless one is named. Relaxation times were summed over a mesh of 29,791 wavevectors, except in the three lowest branches, which our own script summed over 6,000 distinct ones that crowd towards Γ. There the three- and four-phonon rates are interpolated, with the three-phonon ones near Γ calculated on meshes two and four times as fine. For longer waves than were calculated, both are taken to fall as the square of the frequency. What the full solution of the Boltzmann equation adds to the relaxation times' result was taken from a mesh of 9,261 wavevectors, and the tunnelling between branches was added."], "known_error": "This method missed our pass mark against measurements at 300 K. For 11 impurities that give few free carriers, r²SCAN's added thermal resistivity is typically off by a factor of 1.6, either way, where the mark was 1.5. The worst three are off by 2.5 to 3, and the conductivity itself typically by 22%. Of 21 pairs of their samples that differ clearly, 15 are in the right order. A twelfth impurity gave no result. It's much worse for dopants that give free carriers. For five in Si, 3C-SiC and GaN, the measured added resistivity is typically four times r²SCAN's, and can be far more, probably because the carriers' own scattering is left out. So these values aren't those of a crystal with that many free carriers. The change in the force constants is cut off beyond the nearest atoms, in every method alike. Against r²SCAN's own forces for a frozen sound wave, on ten dopants, that put the bonds' part of the scattering off by about 10% in the middle of the acoustic band, and by a typical factor of 1.5 (2.7 at worst) at the lowest frequencies tested, either way. Against published calculations of 12 defects, r²SCAN's added resistivity is within 40% for nine. For three shallow dopants it's about two to four times smaller than theirs, which we haven't explained."}, "results": {"r²SCAN": {"mean_conductivity_at_300_K_without_free_carriers_W_per_m_K": {"pure": 107, "1e17 per cm³": 107, "1e18 per cm³": 107, "1e19 per cm³": 104, "1e20 per cm³": 83.5, "1e21 per cm³": 44.5}, "defects_per_cm3_that_lower_it_by": {"a tenth": 3.3e+19, "half": 5.8e+20}, "with_1e20_defects_per_cm3": {"fall_at_300_K_percent": 22, "added_thermal_resistivity_at_300_K_m_K_per_kW": 2.7, "conductivity_at_300_K_with_part_of_the_scattering_W_per_m_K": {"the change of mass alone": 90.9, "the change of the bonds alone": 91.2}, "other_conductivities_W_per_m_K": {"at 200 K": {"pure": 195, "with_defects": 135}, "at 400 K": {"pure": 73.8, "with_defects": 61.0}, "at 600 K": {"pure": 44.3, "with_defects": 39.2}, "with boundaries that limit free paths to 20 nm, at 300 K": {"pure": 14.5, "with_defects": 12.7}, "with boundaries that limit free paths to 100 nm, at 300 K": {"pure": 37.5, "with_defects": 29.8}, "with boundaries that limit free paths to 1000 nm, at 300 K": {"pure": 76.3, "with_defects": 57.3}}, "below_which_half_of_the_heat_is_carried_by_relaxation_times_at_300_K": {"frequency_THz": {"pure": 3.4}, "free_path_nm": {"pure": 190}}, "mean_scattering_rates_of_phonons_at_300_K_per_ns": {"1 THz": {"by_the_defects": 0.028, "by_their_mass_alone": 0.018, "by_their_bonds_alone": 0.011, "in_the_pure_crystal": 2.7}, "1.5 THz": {"by_the_defects": 0.16, "by_their_mass_alone": 0.094, "by_their_bonds_alone": 0.075, "in_the_pure_crystal": 5.5}, "2 THz": {"by_the_defects": 0.51, "by_their_mass_alone": 0.31, "by_their_bonds_alone": 0.27, "in_the_pure_crystal": 6.9}, "3 THz": {"by_the_defects": 2.4, "by_their_mass_alone": 1.9, "by_their_bonds_alone": 2.0, "in_the_pure_crystal": 25}, "4 THz": {"by_the_defects": 14, "by_their_mass_alone": 9.0, "by_their_bonds_alone": 12, "in_the_pure_crystal": 40}, "6 THz": {"by_the_defects": 47, "by_their_mass_alone": 27, "by_their_bonds_alone": 13, "in_the_pure_crystal": 56}}}, "lowest_resonance": "none up to 7.2 THz, below which over 90% of the pure crystal's heat is carried", "the_guest's_neighbours": [{"to": "4 Al", "distance_Å": 2.06, "stretching_constant_eV_per_Å2": 8.8}], "P's_neighbours_in_the_pure_crystal": [{"to": "4 Al", "distance_Å": 2.37, "stretching_constant_eV_per_Å2": 6.3}], "principal_stiffnesses_against_moving_that_atom_alone_eV_per_Å2": {"B": [15.6, 15.6, 15.6], "P in the pure crystal": [12.5, 12.5, 12.5]}}, "HSE06": {"mean_conductivity_at_300_K_without_free_carriers_W_per_m_K": {"pure": 107, "1e17 per cm³": 107, "1e18 per cm³": 107, "1e19 per cm³": 103, "1e20 per cm³": 82.9, "1e21 per cm³": 44.5}, "defects_per_cm3_that_lower_it_by": {"a tenth": 3.2e+19, "half": 5.8e+20}, "with_1e20_defects_per_cm3": {"fall_at_300_K_percent": 22, "added_thermal_resistivity_at_300_K_m_K_per_kW": 2.7, "conductivity_at_300_K_with_part_of_the_scattering_W_per_m_K": {"the change of mass alone": 91.0, "the change of the bonds alone": 90.4}, "other_conductivities_W_per_m_K": {"at 200 K": {"pure": 194, "with_defects": 135}, "at 400 K": {"pure": 73.2, "with_defects": 60.4}, "at 600 K": {"pure": 44.3, "with_defects": 39.1}, "with boundaries that limit free paths to 20 nm, at 300 K": {"pure": 14.3, "with_defects": 12.4}, "with boundaries that limit free paths to 100 nm, at 300 K": {"pure": 36.7, "with_defects": 28.8}, "with boundaries that limit free paths to 1000 nm, at 300 K": {"pure": 75.0, "with_defects": 56.1}}, "below_which_half_of_the_heat_is_carried_by_relaxation_times_at_300_K": {"frequency_THz": {"pure": 3.2}, "free_path_nm": {"pure": 220}}, "mean_scattering_rates_of_phonons_at_300_K_per_ns": {"1 THz": {"by_the_defects": 0.027, "by_their_mass_alone": 0.018, "by_their_bonds_alone": 0.01, "in_the_pure_crystal": 2.7}, "1.5 THz": {"by_the_defects": 0.16, "by_their_mass_alone": 0.095, "by_their_bonds_alone": 0.074, "in_the_pure_crystal": 5.5}, "2 THz": {"by_the_defects": 0.5, "by_their_mass_alone": 0.32, "by_their_bonds_alone": 0.27, "in_the_pure_crystal": 6.8}, "3 THz": {"by_the_defects": 2.5, "by_their_mass_alone": 2.0, "by_their_bonds_alone": 2.3, "in_the_pure_crystal": 24}, "4 THz": {"by_the_defects": 16, "by_their_mass_alone": 9.3, "by_their_bonds_alone": 13, "in_the_pure_crystal": 42}, "6 THz": {"by_the_defects": 56, "by_their_mass_alone": 29, "by_their_bonds_alone": 15, "in_the_pure_crystal": 55}}}, "lowest_resonance": "none up to 7.2 THz, below which over 90% of the pure crystal's heat is carried", "the_guest's_neighbours": [{"to": "4 Al", "distance_Å": 2.06, "stretching_constant_eV_per_Å2": 8.6}], "P's_neighbours_in_the_pure_crystal": [{"to": "4 Al", "distance_Å": 2.37, "stretching_constant_eV_per_Å2": 6.5}], "principal_stiffnesses_against_moving_that_atom_alone_eV_per_Å2": {"B": [15.6, 15.6, 15.6], "P in the pure crystal": [12.7, 12.7, 12.7]}}, "PBEsol": {"mean_conductivity_at_300_K_without_free_carriers_W_per_m_K": {"pure": 84.3, "1e17 per cm³": 84.3, "1e18 per cm³": 84.0, "1e19 per cm³": 81.9, "1e20 per cm³": 68.7, "1e21 per cm³": 38.4}, "defects_per_cm3_that_lower_it_by": {"a tenth": 4.3e+19, "half": 7.6e+20}, "with_1e20_defects_per_cm3": {"fall_at_300_K_percent": 18, "added_thermal_resistivity_at_300_K_m_K_per_kW": 2.7, "conductivity_at_300_K_with_part_of_the_scattering_W_per_m_K": {"the change of mass alone": 75.0, "the change of the bonds alone": 73.7}, "other_conductivities_W_per_m_K": {"at 200 K": {"pure": 153, "with_defects": 113}, "at 400 K": {"pure": 57.6, "with_defects": 49.5}, "at 600 K": {"pure": 34.6, "with_defects": 31.4}, "with boundaries that limit free paths to 20 nm, at 300 K": {"pure": 12.0, "with_defects": 10.6}, "with boundaries that limit free paths to 100 nm, at 300 K": {"pure": 28.6, "with_defects": 23.3}, "with boundaries that limit free paths to 1000 nm, at 300 K": {"pure": 57.2, "with_defects": 45.4}}, "below_which_half_of_the_heat_is_carried_by_relaxation_times_at_300_K": {"frequency_THz": {"pure": 2.6}, "free_path_nm": {"pure": 310}}, "mean_scattering_rates_of_phonons_at_300_K_per_ns": {"1 THz": {"by_the_defects": 0.04, "by_their_mass_alone": 0.022, "by_their_bonds_alone": 0.018, "in_the_pure_crystal": 3.0}, "1.5 THz": {"by_the_defects": 0.23, "by_their_mass_alone": 0.12, "by_their_bonds_alone": 0.13, "in_the_pure_crystal": 6.0}, "2 THz": {"by_the_defects": 0.71, "by_their_mass_alone": 0.41, "by_their_bonds_alone": 0.41, "in_the_pure_crystal": 7.8}, "3 THz": {"by_the_defects": 4.9, "by_their_mass_alone": 3.3, "by_their_bonds_alone": 4.9, "in_the_pure_crystal": 37}, "4 THz": {"by_the_defects": 32, "by_their_mass_alone": 14, "by_their_bonds_alone": 23, "in_the_pure_crystal": 71}, "6 THz": {"by_the_defects": 72, "by_their_mass_alone": 39, "by_their_bonds_alone": 18, "in_the_pure_crystal": 87}}}, "lowest_resonance": "none up to 6.7 THz, below which over 90% of the pure crystal's heat is carried", "the_guest's_neighbours": [{"to": "4 Al", "distance_Å": 2.06, "stretching_constant_eV_per_Å2": 8.6}], "P's_neighbours_in_the_pure_crystal": [{"to": "4 Al", "distance_Å": 2.37, "stretching_constant_eV_per_Å2": 6.3}], "principal_stiffnesses_against_moving_that_atom_alone_eV_per_Å2": {"B": [15.0, 15.0, 15.0], "P in the pure crystal": [11.8, 11.8, 11.8]}}}, "agreement": "At 300 K, 1e20 of these defects per cm³ lower the mean conductivity by 22% in r²SCAN, 22% in HSE06 and 18% in PBEsol. So the methods agree closely on the added resistivity, whose largest value is 1.02 times the smallest. Beside that of the P that it replaces, the guest's mean stiffness is 24% higher in r²SCAN, 24% higher in HSE06 and 27% higher in PBEsol. In every method the changes of mass and of the bonds scatter about equally. None of them has a resonance in the range that was searched.", "structure": {"host": {"cell_in_Å": {"r²SCAN": {"a": 5.473}, "HSE06": {"a": 5.47}, "PBEsol": {"a": 5.471}}, "sites_in_r²SCAN": [["Al", "4a", 0.0, 0.0, 0.0], ["P", "4c", 0.25, 0.25, 0.25]], "starting_structure": "a measured one from the Crystallography Open Database"}, "the_guest's_place_in_r²SCAN_as_fractions_of_the_cell": [0.25, 0.25, 0.25], "nearby_atoms_in_r²SCAN_in_Å_from_the_guest_with_x_along_a_and_y_in_the_plane_of_a_and_b": [["B", 0.0, 0.0, 0.0], ["Al", -1.19, -1.19, -1.19], ["Al", 1.19, 1.19, -1.19], ["Al", 1.19, -1.19, 1.19], ["Al", -1.19, 1.19, 1.19], ["P", -2.7, -2.7, -0.03], ["P", 0.03, -2.7, 2.7], ["P", -2.7, 0.03, 2.7], ["P", 2.71, 2.71, -0.02], ["P", -2.71, -0.02, -2.71], ["P", 0.02, 2.71, -2.71], ["P", 2.71, -0.02, 2.71], ["P", 2.71, -2.71, 0.02], ["P", -0.02, -2.71, -2.71], ["P", 2.71, 0.02, -2.71], ["P", -2.71, 2.71, 0.02], ["P", -0.02, 2.71, 2.71]]}, "notes": {"on all the methods": ["These values are for this defect alone, spread at random, with no clusters or precipitates. The higher concentrations may be far more than the crystal can dissolve.", "A charged defect comes with free carriers or with other defects that balance its charge, and their own scattering is left out, as is any heat that carriers conduct. For a shallow dopant, the free carriers can scatter more than the dopant does.", "The charge's pull on the ions is included only within the supercell. In 16 tests in r²SCAN, carrying it on to 11 Å by Coulomb's law typically raised the added resistivity by about 10% (from −4 to +21%), so it's probably a little low here, unless other charges screen that pull. The rates at the lowest frequencies typically rose by half, and at most nearly threefold, while some others fell. In 56 more tests it moved the lowest resonance by over 10% in about a tenth, and at most by a factor of two.", "Spin–orbit coupling is left out.", "In r²SCAN, the added resistivity at 1e20 per cm³ changes by 0.11% without the finest mesh of wavevectors, by relaxation times, and by 12% if the second neighbours' own force constants come from the strain alone.", "The pure crystal's own force constants and scattering rates were calculated once beforehand, in 86 core-hours, which the runs below leave out.", "VASP prints its BRMIX warning once in a charged cell's first, rough run, since that starts from neutral atoms' density. That one is harmless."]}, "run_times": ["r²SCAN relaxation in VASP, 2 runs (64 to 216 atoms): 215 to 1,423 s each on 32 vCPUs (AMD EPYC).", "r²SCAN relaxation in VASP (64 atoms): 54 s on 16 vCPUs (AMD EPYC).", "r²SCAN force constants in VASP (64 atoms): 552 s on 16 vCPUs (AMD EPYC).", "the change in the force constants, and the supercell's stability, 4 runs: 1 to 2 s each on 4 vCPUs (AMD EPYC, Intel Xeon).", "r²SCAN force constants in VASP, 2 runs (216 atoms): 1,095 to 1,789 s each on 32 vCPUs (AMD EPYC, Intel Xeon).", "the T-matrix, and the Boltzmann equation in phono3py, 3 runs: 356 to 450 s each on 16 vCPUs (AMD EPYC).", "the scattering's phase shifts, for any resonances, 3 runs: 74 to 76 s each on 16 vCPUs (AMD EPYC, Intel Xeon).", "HSE06 relaxation in VASP (64 atoms): 301 s on 16 vCPUs (AMD EPYC).", "HSE06 force constants in VASP (64 atoms): 1,145 s on 16 vCPUs (AMD EPYC).", "PBEsol relaxation in VASP (64 atoms): 44 s on 16 vCPUs (Intel Xeon).", "PBEsol force constants in VASP (64 atoms): 99 s on 16 vCPUs (AMD EPYC)."]}